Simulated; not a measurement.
{"formula": "NaV(SO4)2", "space_group": "C2/m", "property": "effective masses", "method": {"name": "r²SCAN+U without spin–orbit coupling or phonons, as the bare bands' conductivity masses, averaged over each edge's carriers at 300 K", "program": "The DFT code and BoltzTraP2 26.3.1"}, "notes": ["A carrier's mass is the harmonic mean over directions.", "The distance to the next band is the least at one k-point, among the states within 0.1 eV of the edge.", "The masses are averaged over magnetic domains.", "The moments are held in their order, which a real crystal may have lost at 300 K. Another order, even of nearly the same energy, can halve or double a heavy mass.", "Values are capped at 50 mₑ. A heavier mass is only rough, and the interpolation's noise can make it far too light.", "These masses can depend strongly on the U, and with the same U two codes differed by a quarter in one of our tests. Real carriers in such a crystal may hop as small polarons, which are left out.", "The remaining notes are on the crystal's structure and ground state.", "In our tests on oxides, the gap in r²SCAN with a U missed measured ones by 0.5 eV on average, and was about as often too wide as too narrow.", "r²SCAN+U can choose the wrong magnetic order, or give one to a crystal that really has none."], "caution": "Some of these results are doubtful; see the notes after them.", "values": {"electron_mass_mₑ": 16, "electron_masses_by_direction_mₑ": {"along b": 6.9, "along a": 26, "along c": "over 50"}, "electron_density_of_states_mass_mₑ": 11, "effective_density_of_conduction_states_at_300_K_per_cm3": 9.6e+20, "distance_to_the_next_conduction_band_of_its_spin_eV": 1.26, "hole_mass_mₑ": 8.7, "hole_masses_by_direction_mₑ": {"along a": 4.2, "along b": 9.5, "along c": "over 50"}, "hole_density_of_states_mass_mₑ": 10, "effective_density_of_valence_states_at_300_K_per_cm3": 8.5e+20, "distance_to_the_next_valence_band_of_its_spin_eV": 0.39}, "structure": {"cell": {"a": 8.081, "b": 5.177, "c": 7.074, "beta": 90.33}, "sites": [["Na", "2a", 0, 0, 0], ["V", "2c", 0, 0, 0.5], ["S", "4i", 0.3588, 0, 0.7214], ["O", "4i", 0.2427, 0, 0.5603], ["O", "4i", 0.2816, 0, 0.9041], ["O", "8j", 0.0313, 0.2667, 0.2965]], "relaxed_in": "r²SCAN+U (U = 1 eV on V)", "starting_structure": "a measured one from the Crystallography Open Database"}, "ground_state": {"method": "r²SCAN+U", "program": "dft", "energy_above_hull_meV_per_atom": 0, "magnetic_order": "antiferromagnetic", "kind_of_order_is_decided_in_this_method": false}, "notes_on_the_results": {"notes": ["Electrons: 6.87 mₑ along b, 26.0 along a and 210 along c, with a harmonic mean of 15.9. Their density-of-states mass, with all bands and valleys, is 11.3 mₑ. At the edge's own wavevector, the next band of its spin lies 1.32 eV higher. Among the states within 0.1 eV of the edge, that vertical distance falls to about 1.26 eV.", "Holes: 4.21 mₑ along a, 9.51 along b and 4100 along c, with a harmonic mean of 8.75. Their density-of-states mass, with all bands and valleys, is 10.5 mₑ. At the edge's own wavevector, the next band of its spin lies 0.53 eV lower. Among the states within 0.1 eV of the edge, that vertical distance falls to about 0.39 eV.", "The gap of these bands, 1.55 eV, is well under HSE06's, 3.21, but HSE06 can overstate the gaps of such compounds, so either may be the nearer.", "The magnetic cell is twice as large as the crystal's primitive cell. That folds the bands, so the next band can be the same one, brought from another wavevector.", "The remaining notes are on the crystal's structure and ground state.", "The magnetic order is undecided, since the lowest states are too close to rank with confidence.", "The gap depends on the order: in r²SCAN+U and on the same k-points, another state, with a net moment of 2.0 μB per formula unit, has a gap that is 0.36 eV narrower."], "on_the_method": {"known_error": "We have no test on magnets or on bands as narrow as its electrons' and holes', whose masses depend strongly on the functional and the U, and whose real carriers often hop as small polarons."}}, "run_times": {"this_property": ["r²SCAN+U single point with band energies, 5 runs (24 atoms, 144 k-points, spin-polarised): from 20 s (bands at 1 k-point) to 72 s (bands at 320 k-points) on 16 vCPUs, summing to 4.0 min.", "BoltzTraP2, band interpolation and Boltzmann transport (24 atoms, 6 bands, 359 irreducible k-points): 4 s on 4 vCPUs (Intel Xeon).", "Together these used 65 vCPU-minutes."]}}